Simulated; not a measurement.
{"formula": "MgIrPtGa", "space_group": "F-43m", "property": "Bader charges", "method": {"name": "r²SCAN, with Bader's analysis of the density", "program": "our DFT code", "known_error": "In our tests on over 100 crystals, our DFT code's and VASP's mean charges of an element differed by 0.01 e in the median, and by about 0.3 e at most, in perchlorates, where our DFT code's match a calculation with all the electrons."}, "notes": ["A Bader charge is not an oxidation state: in a salt it's usually smaller, and in an alloy it also counts how the atoms share the space.", "Our own script averages the atoms' charges, and gives any maximum of the density on a bond between two like atoms of a non-metal or metalloid to those atoms.", "Electrons between the atoms, as in an electride, count as an atom's unless the density has a maximum there.", "The values leave out spin–orbit coupling."], "structure": {"cell": {"a": 6.132}, "sites": [["Mg", "4a", 0, 0, 0], ["Ir", "4c", 0.25, 0.25, 0.25], ["Pt", "4d", 0.75, 0.75, 0.75], ["Ga", "4b", 0.5, 0.5, 0.5]], "relaxed_in": "r²SCAN", "starting_structure": "a calculated one from the Alexandria database"}, "values": {"mean_charges_e": {"Mg": 1.64, "Ir": -1.22, "Pt": -1.2, "Ga": 0.79}, "mean_basin_volumes_Å3": {"Mg": 4.7, "Ir": 21.3, "Pt": 20.9, "Ga": 10.8}}, "ground_state": {"method": "r²SCAN", "program": "our DFT code", "energy_above_hull_meV_per_atom": 82, "magnetic_order": "none"}, "run_times": {"this_property": ["Our DFT code, r²SCAN single point with Bader charges (4 atoms, 15×15×15 k-mesh): 10 s on 4 vCPUs (AMD EPYC)."]}}